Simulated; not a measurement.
{"formula": "Sr2PuRuO6", "space_group": "P2_1/c", "property": "magnetic ground state among collinear orders", "method": {"name": "r²SCAN", "program": "dft", "known_error": "On compounds of Ce, Yb and the actinides in our tests, it told rightly whether a magnet has a net moment or is an antiferromagnet in 29 of 41, and gave moments to 30 of 43 that have no magnetic order."}, "notes": ["The moments are spins alone, and a site's is that within a sphere whose radius is about 0.4 of its atom's shortest bond. That holds only a third to three quarters of a 4d or 5d ion's spin.", "A label such as O1 counts that element's sites, in the structure's order.", "The values with spin–orbit coupling rest on a further run, with no atom moved and the spins started along c. All the others leave it out. A small change in an actinide's spin doesn't show that the coupling matters little.", "The polarisation is averaged over about 0.1 eV.", "A partly filled 5f shell has several states in r²SCAN, and a calculation can end in one that is up to 0.1 eV per atom above the lowest, with another gap and another ranking of the magnetic orders.", "The moments on plutonium are the spins alone, without the orbital moment, which opposes the spin and is usually as large or larger. The real moments on plutonium, and their order, may be quite different, or they may vanish.", "Without a U, r²SCAN can turn an insulating oxide or halide with moments into a metal.", "The magnetic orders were compared without spin–orbit coupling, which is strong on Ru, and can change which is lowest.", "r²SCAN can give a metal moments that are too large, or that the real one lacks, and can choose the wrong order."], "caution": "Some of these results are doubtful; see the notes after them.", "structure": {"cell": {"a": 5.789, "b": 5.869, "c": 9.977, "beta": 125.21}, "sites": [["Sr", "4e", 0.2586, 0.0368, 0.7497], ["Pu", "2a", 0, 0, 0], ["Ru", "2d", 0.5, 0, 0.5], ["O", "4e", 0.1897, 0.0206, 0.2656], ["O", "4e", 0.2605, 0.7045, 0.0371], ["O", "4e", 0.3376, 0.2232, 0.0408]], "relaxed_in": "r²SCAN", "starting_structure": "a calculated one from the Alexandria database"}, "values": {"magnetic_order": "ferrimagnetic", "kind_of_order_is_decided_in_this_method": true, "net_moment_μB_per_formula_unit": 2.0, "magnetisation_T": 0.17, "site_moments_μB": {"Pu": 3.45, "Ru": -1.08, "O1": -0.12, "O2": -0.07, "O3": -0.07}, "spin_polarisation_at_fermi_level_percent": 100, "whole_band_gap_of_the_insulating_spin_eV": 2.41, "with_spin_orbit": {"sizes_of_spin_moments_μB": {"Pu": 3.24, "Ru": 1.05}, "net_spin_moment_μB_per_formula_unit": 1.85}, "without_it_on_the_same_k_points": {"sizes_of_spin_moments_μB": {"Pu": 3.45, "Ru": 1.08}, "net_spin_moment_μB_per_formula_unit": 2.0}, "list_of_orders": [{"order": "the ground state's order (spins opposed in all of the Pu–Ru pairs at 4.08 Å, all at 4.12 Å and none of the Pu–Pu pairs at 5.79 Å)", "energy_meV_per_magnetic_atom": 0}, {"order": "spins opposed in all of the Pu–Ru pairs at 4.08 Å, half at 4.12 Å and 2/3 of the Pu–Pu pairs at 5.79 Å", "energy_meV_per_magnetic_atom": 18.9}, {"order": "spins opposed in all of the Pu–Ru pairs at 4.08 Å, half at 4.12 Å and 1/3 of the Pu–Pu pairs at 5.79 Å", "energy_meV_per_magnetic_atom": 21}]}, "ground_state": {"method": "r²SCAN", "program": "dft", "energy_above_hull_meV_per_atom": 31}, "notes_on_the_results": {"notes": ["By their coarse meshes of k-points, the list's energies can be several meV off.", "Spins are opposed in all of the Pu–Ru pairs at 4.08 Å and in all at 4.12 Å. The pairs that O bridges at over 140° are Pu–O–Ru at 4.08 Å (155°) and 4.12 Å (155 to 157°), all opposed.", "This is the lowest state found from 19 collinear starts. The list's distances and energies, per Pu or Ru atom, are from rougher runs with fewer k-points, on the structure relaxed from parallel spins. Some spins of a parallel start turned over by themselves, so there is no relaxed parallel state to compare with. The list leaves out further states, from +29 up.", "It is a half-metal, with its gap in the minority spin. r²SCAN puts the filled 5f levels of plutonium too high and the empty ones too low, which can close a gap, and then makes its magnetic order and spin polarisation unreliable."]}}